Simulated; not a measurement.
{"formula": "PbPdO2", "space_group": "Imma", "property": "shifts of the vibrations at Γ with pressure", "method": {"name": "harmonic modes at Γ, from force constants by perturbation theory in r²SCAN, in cells with 2% less and more volume, with the shape and atoms relaxed", "program": "The DFT code, with our own scripts for the modes and their slopes", "known_error": "In our only test on a metal, Sb, the slope was nearly twice the measured one, while in 14 insulators without moments, half of 62 measured slopes, all under 10 cm⁻¹ per GPa, were met within 0.4."}, "notes": ["A Grüneisen parameter is −d ln ν/d ln V, and a slope is that times the frequency over the bulk modulus, both at zero pressure and 0 K.", "In our tests, two codes' Grüneisen parameters differed by up to 0.15 for lines above 170 cm⁻¹, and mostly by up to 0.4 for those from 90 to 150, and none under 90 was compared. For a line near 90 cm⁻¹ that pressure softens fast, they were −5.9 and −4.4.", "In our tests on 20 non-magnetic metals in r²SCAN, 1.5 times the k-points along each axis changed the highest line's Grüneisen parameter by 3% or less in 18, and by 10 and 14% in the other two.", "The k-points can move a metal's low modes far: in our tests a denser mesh raised one by half in one metal, and made a large imaginary one real in another.", "The vibrations are calculated without spin–orbit coupling, which can shift them with such heavy atoms."], "caution": "Some of these results are doubtful; see the notes after them.", "values": {"highest_mode_slope_cm-1_per_GPa": 6.0, "highest_mode_gruneisen_parameter": 0.96, "least_gruneisen_parameter_of_modes_from_50_cm-1": 0.37, "modes": [{"frequency_cm-1": 68, "symmetry": "B3g", "allowed_in": "Raman", "gruneisen_parameter": 1.1, "slope_cm-1_per_GPa": 0.8, "kinetic_energy_and_motion": "Pb 99%"}, {"frequency_cm-1": 91, "symmetry": "B3u", "allowed_in": "infrared", "gruneisen_parameter": 0.5, "slope_cm-1_per_GPa": 0.5, "kinetic_energy_and_motion": "Pd 52%, Pb 39%"}, {"frequency_cm-1": 109, "symmetry": "B1u", "allowed_in": "infrared", "gruneisen_parameter": 0.5, "slope_cm-1_per_GPa": 0.6, "kinetic_energy_and_motion": "Pd 73%, Pb 26%"}, {"frequency_cm-1": 115, "symmetry": "B2g", "allowed_in": "Raman", "gruneisen_parameter": 1.5, "slope_cm-1_per_GPa": 1.9, "kinetic_energy_and_motion": "Pb 99%"}, {"frequency_cm-1": 123, "symmetry": "B2u", "allowed_in": "infrared", "gruneisen_parameter": 1.7, "slope_cm-1_per_GPa": 2.4, "kinetic_energy_and_motion": "Pd 64%, Pb 31%"}, {"frequency_cm-1": 126, "symmetry": "Ag", "allowed_in": "Raman", "gruneisen_parameter": 0.7, "slope_cm-1_per_GPa": 0.9, "kinetic_energy_and_motion": "Pb 99%"}, {"frequency_cm-1": 168, "symmetry": "B1u", "allowed_in": "infrared", "gruneisen_parameter": 0.5, "slope_cm-1_per_GPa": 0.9, "kinetic_energy_and_motion": "Pd 80%"}, {"frequency_cm-1": 224, "symmetry": "B2u", "allowed_in": "infrared", "gruneisen_parameter": 0.37, "slope_cm-1_per_GPa": 0.9, "kinetic_energy_and_motion": "Pd 82%"}, {"frequency_cm-1": 243, "symmetry": "Au", "allowed_in": "neither Raman nor infrared", "gruneisen_parameter": 0.91, "slope_cm-1_per_GPa": 2.5, "kinetic_energy_and_motion": "Pd 96%"}, {"frequency_cm-1": 301, "symmetry": "B1g", "allowed_in": "Raman", "gruneisen_parameter": 0.82, "slope_cm-1_per_GPa": 2.8, "kinetic_energy_and_motion": "O 100%"}, {"frequency_cm-1": 351, "symmetry": "B3u", "allowed_in": "infrared", "gruneisen_parameter": 1.0, "slope_cm-1_per_GPa": 3.9, "kinetic_energy_and_motion": "O 98%"}, {"frequency_cm-1": 375, "symmetry": "B3g", "allowed_in": "Raman", "gruneisen_parameter": 0.64, "slope_cm-1_per_GPa": 2.7, "kinetic_energy_and_motion": "O 99%"}, {"frequency_cm-1": 406, "symmetry": "B2g", "allowed_in": "Raman", "gruneisen_parameter": 1.51, "slope_cm-1_per_GPa": 6.9, "kinetic_energy_and_motion": "O 99%"}, {"frequency_cm-1": 423, "symmetry": "Au", "allowed_in": "neither Raman nor infrared", "gruneisen_parameter": 0.92, "slope_cm-1_per_GPa": 4.4, "kinetic_energy_and_motion": "O 96%"}, {"frequency_cm-1": 445, "symmetry": "B1u", "allowed_in": "infrared", "gruneisen_parameter": 0.52, "slope_cm-1_per_GPa": 2.6, "kinetic_energy_and_motion": "O 91%"}, {"frequency_cm-1": 456, "symmetry": "Ag", "allowed_in": "Raman", "gruneisen_parameter": 1.23, "slope_cm-1_per_GPa": 6.3, "kinetic_energy_and_motion": "O 99%"}, {"frequency_cm-1": 468, "symmetry": "B2u", "allowed_in": "infrared", "gruneisen_parameter": 1.04, "slope_cm-1_per_GPa": 5.5, "kinetic_energy_and_motion": "O 77%, Pd 23%; stretches Pd–O"}, {"frequency_cm-1": 499, "symmetry": "B1g", "allowed_in": "Raman", "gruneisen_parameter": 1.21, "slope_cm-1_per_GPa": 6.8, "kinetic_energy_and_motion": "O 100%; stretches Pd–O"}, {"frequency_cm-1": 528, "symmetry": "B3u", "allowed_in": "infrared", "gruneisen_parameter": 1.41, "slope_cm-1_per_GPa": 8.3, "kinetic_energy_and_motion": "O 83%, Pd 17%; stretches Pd–O"}, {"frequency_cm-1": 546, "symmetry": "B1u", "allowed_in": "infrared", "gruneisen_parameter": 1.21, "slope_cm-1_per_GPa": 7.4, "kinetic_energy_and_motion": "O 92%; stretches Pd–O"}, {"frequency_cm-1": 553, "symmetry": "B3g", "allowed_in": "Raman", "gruneisen_parameter": 0.96, "slope_cm-1_per_GPa": 6.0, "kinetic_energy_and_motion": "O 100%; stretches Pd–O"}], "bulk_modulus_GPa": 89, "percent_change_of_axes_for_1_percent_of_volume": {"a": 0.11, "b": 0.1, "c": 0.79}}, "structure": {"cell": {"a": 5.465, "b": 9.458, "c": 4.711}, "sites": [["Pb", "4e", 0, 0.25, 0.4778], ["Pd", "4a", 0, 0, 0], ["O", "8g", 0.25, 0.5998, 0.25]], "relaxed_in": "r²SCAN", "starting_structure": "a measured one from the Crystallography Open Database"}, "ground_state": {"method": "r²SCAN", "program": "dft", "energy_above_hull_meV_per_atom": 0, "magnetic_order": "none"}, "notes_on_the_results": {"notes": ["If it's really a metal, free electrons largely hide the infrared lines.", "A separate calculation of its harmonic spectrum, by frozen waves, found no imaginary mode at its own wavevectors.", "The remaining notes are on the crystal's structure and ground state.", "The ground state's bands, in r²SCAN, touch or overlap only slightly, and that functional can close a real gap."]}, "run_times": {"this_property": ["r²SCAN relaxation in a fixed cell, 6 runs (8 atoms, 784 k-points): from 10 s (1 step) to 17 s (4 steps) on 16 vCPUs (Intel Xeon), summing to 86 s.", "r²SCAN DFPT Γ-point phonons with their ground state, 3 runs (8 atoms, 784 k-points): 10 to 15 min each on 16 vCPUs (Intel Xeon), summing to 39 min.", "Together these used 11 vCPU-hours."]}}